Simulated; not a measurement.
{"formula": "Li2GeF6", "space_group": "P4_2/mnm", "property": "point defect", "of": {"defect": "O on F's site", "site": ["F", "4f", 0.2805, 0.2805, 0]}, "method": {"name": "HSE06 supercell at one k-point, with the atoms held where r²SCAN left them after a search in PBEsol, and corrected for its size", "program": "VASP 6.6.1, with our DFT code for the band gap and the permittivities, and pydefect 0.10.1 for the correction"}, "notes": ["Charges from +1 to −1 were calculated, in a supercell of 90 atoms whose images lie 9.9 Å apart. There, at one mean-value k-point, away from Γ, VASP relaxed twelve defect structures with PBEsol, and then, with r²SCAN, the best at each charge that the defect held. A relaxation stops, often at its first step in the second functional, once it is predicted to gain under 4 meV more in the first or 8 meV in the second, and that gain is counted. One that runs out of steps may have up to 50 meV left. The size correction (after Kumagai and Oba) uses a static permittivity of 5.6 to 6.3 by axis. Of two sites it is on the one that is lowest at a charge of −1, by 0.00 eV in PBEsol. Its other charges were started only there, and on another site its levels may differ.", "Each charge's spin was chosen at a k-point that splits degenerate levels, and in PBEsol unless another came close there, so a higher one may be the true one. Only the nearest neighbours are listed, so longer bonds may be left out.", "The remaining notes are on the crystal's structure and ground state.", "The gap of a halide in r²SCAN is typically 25 to 35% too narrow, by our tests."], "caution": "Some of these results are doubtful; see the notes after them.", "structure": {"cell": {"a": 4.558, "c": 8.756}, "sites": [["Li", "4e", 0, 0, 0.3384], ["Ge", "2a", 0, 0, 0], ["F", "4f", 0.2805, 0.2805, 0], ["F", "8j", 0.3096, 0.3096, 0.3493]], "relaxed_in": "r²SCAN", "starting_structure": "a calculated one from the Materials Project"}, "values": {"host_band_gap_eV": 8.81, "stable_charges": [1, 0, -1], "transition_levels": [{"charges": "+1/0", "above_valence_band_eV": 1.67, "below_conduction_band_eV": 7.14}, {"charges": "0/-1", "above_valence_band_eV": 4.65, "below_conduction_band_eV": 4.16}]}, "ground_state": {"method": "r²SCAN", "program": "our DFT code", "energy_above_hull_meV_per_atom": 0, "magnetic_order": "none"}, "notes_on_the_results": {"notes": ["VASP then ran HSE06 on three of the defect's structures and on the perfect cell, with the atoms held. Those are the states that were stable in r²SCAN or might become so, and the hybrid hasn't tested any other charge. The valence-band top is the perfect cell's highest level, moved by r²SCAN's step from its k-point to the true top, and the gap of 8.8 eV is HSE06's by our DFT code.", "As the Fermi level rises through the gap, the defect's charge goes from +1 to 0, then −1. (+1/0) lies 1.67 eV above the valence-band top and 7.14 eV below the conduction-band bottom. (0/−1) lies 4.65 eV above the valence-band top and 4.16 eV below the conduction-band bottom.", "Counting from the valence-band top, the study from r²SCAN's energies, in the same gap, has (+1/0) at 1.68 eV; (0/−1) at 4.66 eV.", "At a charge of −1, it has 1 Ge at 1.71 Å and 2 Li at 1.82 Å, where F had 1 Ge at 1.81 Å and 2 Li at 2.00 Å. At a charge of 0, with one unpaired electron and 92% of the atoms' spin on one O, it has 1 Ge at 1.84 Å and 2 Li at 2.01 Å, where F had 1 Ge at 1.81 Å and 2 Li at 2.00 Å. At a charge of +1, with two unpaired electrons and 88% of the atoms' spin on one O, it has 1 Ge at 2.03 Å and 2 Li at 2.29 Å, where F had 1 Ge at 1.81 Å and 2 Li at 2.00 Å.", "In the study in r²SCAN, the last hole at a charge of +1 is bound hardly more deeply, if at all, than one that traps itself in the perfect crystal, which gains 1.67 eV with its self-interaction avoided. So it may belong or pass to the host, and that charge may not be stable. HSE06 often makes so wide a gap too narrow, by a few tenths of an eV or, in the widest, by over 2 eV, so levels may lie further from one edge or both than is given, and one just inside the true gap may be missed."], "on_the_method": {"known_error": "Only two deep acceptors' levels were checked, which were 0.06 and 0.13 eV deeper than measured."}}, "run_times": {"this_property": ["Our DFT code, r²SCAN single point (18 atoms, 75 k-points): 6 s on 4 vCPUs (AMD EPYC).", "Our DFT code, HSE06 single point with band energies (18 atoms, 32 k-points, bands at 1 k-point): 19 s on 16 vCPUs (Intel Xeon).", "Our DFT code, r²SCAN single point with band energies (18 atoms, 128 k-points, bands at 4 k-points): 16 s on 4 vCPUs (Intel Xeon).", "Our DFT code, r²SCAN DFPT Γ-point phonons, permittivity and Born charges with their ground state (18 atoms, 75 k-points, further k-points of its own for the field's response): 36 s on 16 vCPUs (AMD EPYC).", "pydefect, finite-size charge corrections, 13 runs: 2 to 3 s each on 4 vCPUs, summing to 28 s.", "Its runs, timed or not, include those on the perfect crystal, and the semilocal search for the defect's structures."]}}